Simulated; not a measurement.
{"fragment": "SiIN(C(CH3)(NCH3))(CH3)", "formula": "SiC4H9N2I", "face": "NiSi(111)", "about": "Part of a network of reactions for the thermal atomic layer deposition of NiSi on itself. The slab was cut from the crystal at rev-vdW-DF2's lattice (a = 5.156, b = 3.364, c = 5.600 Å), and is 8.2 Å thick, with its lowest 57% of atoms held and Ni and Si outermost. In rev-vdW-DF2 it had the lowest surface energy, by only 1 to 3%, of 39 endings of 9 low-index faces that aren't polar, each in its smallest cell, at chemical potentials midway between those of the film's equilibria with its two neighbouring solids. In rev-vdW-DF2's tests of this slab with Cl, CO and an adatom, a finer k-mesh than the energies' moved an energy of adsorption by up to 0.01 eV (0.8%), a wider cell (where the site was the same) by 0.009 eV (0.7%), and more held layers by 0.03 eV (2.3%), where the percentages are of those energies' mean size.", "method": "Plane-wave PAW DFT. rev-vdW-DF2 made the structures and vibrations, from starts that learned potentials proposed, and r²SCAN+rVV10, optB88-vdW and RPBE are single points on those structures. optB88-vdW is close kin to rev-vdW-DF2, so their agreement shows little, and RPBE has no dispersion, so it binds large fragments too weakly. A star marks what is adsorbed. Each fragment is alone in its cell on a clean face, where a film that grows is crowded and rough. Energies are electronic, with no zero-point energy unless they say so. The slab is Ni42Si48, with its lowest 51 atoms held, in a cell of 1.16 nm² by 25 Å, with a dipole correction. Its k-mesh is 2×2 shifted for structures and 3×3 shifted for energies, which are extrapolated from a Gaussian smearing of 0.2 eV. Each energy had a search for lower electronic states. rev-vdW-DF2's also tested for a magnet, and the other methods have spin only where it found one. Free molecules and solids were relaxed in rev-vdW-DF2 too, in cells and meshes of their own, and each method has one cutoff for them and the slab. Atoms count as bonded within 1.22 times the sum of their covalent radii plus 0.1 Å, and hollows of different stacking aren't told apart. Wavenumbers are with the slab held still, so by the reduced mass the stretch of a bond to one of its atoms is too low, by up to about half where that atom is much the lighter.", "search": "The learned potential PET-MAD relaxed 112 starts, which were made by docking it at random sites. It then tried 96 changes to the lowest. Another learned potential relaxed 144 more starts. DFT relaxed 5 of the proposed structures.", "known_errors": ["Against 9 binding energies of H, O and small molecules on Ru, Rh and Ir, derived from measurements, the mean absolute error was 0.33 eV (29% of the mean size) in rev-vdW-DF2, 0.49 (43%) in r²SCAN+rVV10, 0.33 (29%) in optB88-vdW and 0.29 (25%) in RPBE. In rev-vdW-DF2, all of them were too strong. RPBE's error is mostly that of NH₃ and two alkanes, which it binds too weakly or not at all. In rev-vdW-DF2, 7 differences between them of over 0.2 eV (0.61 on average) were 25% off, and 100% had the right sign. So rev-vdW-DF2 missed our pass mark (0.2 eV and 25%, with differences under 50% off and 85% right in sign). Trends between faces are barely tested. No measured case had a halogen, a precursor or a large ligand, or was on Mo or a compound.", "A random 75 early fragments were searched again, about three times as hard and from another seed. In rev-vdW-DF2 that found a state over 0.1 eV lower (3% of a mean formation energy) in 6 of them, by at most 0.8 eV. The larger ones among them had had about 50 to 65 starts on PET-MAD, where later ones have 112."], "first_starts_that_became_something_else_on_PET-MAD": {"SiN(C(CH3)(NCH3))(CH3)* + I*": 20, "[CH3][N]1[Si]2[N]([CH3])[C]12[CH3]* + I*": 4, "[CH3][N]1[C]2([CH3])[N]([CH3])[Si]12[I]*": 2, "Me-amd* + SiI*": 1, "others": 4}, "formation_energy_eV": {"reaction": "4 CH4(g) + 2 NH3(g) + SiH4(g) + HI(g) → SiIN(C(CH3)(NCH3))(CH3)* + 9 H2(g)", "rev-vdW-DF2": 1.22, "r²SCAN+rVV10": 1.53, "optB88-vdW": 1.19, "RPBE": 3.83, "range": "2.64 eV, 136% of their mean size (0.34 eV without RPBE)", "signs": "agree"}, "in_rev-vdW-DF2": {"bonded": "N to 1 Si; Si to 1 Ni and 3 Si", "bonds_to_the_slab_Å": {"N5–Si(s)": [1.86], "Si16–Ni(s)": [2.27], "Si16–Si(s)": [2.43, 2.6, 2.64]}, "own_bonds_Å": {"C1–N5": 1.48, "N5–C6": 1.34, "C6–C7": 1.5, "C6–N11": 1.35, "N11–C12": 1.47, "N11–Si16": 1.87, "Si16–I17": 2.63}, "bader_charge_e": -0.37, "bader_charges_e": {"C1": 0.3, "N5": -1.37, "C6": 1.0, "C7": 0.02, "N11": -1.37, "C12": 0.31, "Si16": 0.92, "I17": -0.47}, "work_function_eV": {"clean": 4.92, "with_it": 3.78}, "d_band_centre_of_the_bonded_atoms_when_clean_eV": -1.9, "largest_move_of_a_slab_atom_Å": 0.69, "poses_and_their_eV_above_it_on_the_structures_mesh": [["N to 1 Si; Si to 1 Ni and 3 Si", 0.0], ["N to 1 Si (×2); C to 1 Si; Si to 3 Si", 0.02], ["N to 1 Si (×2); C to 1 Si; Si to 1 Ni and 3 Si", 0.11], ["N to 1 Ni and 1 Si; C to 1 Si; N to 1 Si; Si to 2 Ni and 1 Si", 0.14]], "structure_Å": "C1 0.00 0.00 2.50; H2 -0.55 -0.93 2.70; H3 0.11 0.59 3.42; H4 -0.59 0.60 1.79; N5 1.31 -0.26 1.88; C6 2.34 -0.67 2.64; C7 2.08 -1.23 4.01; H8 1.03 -1.18 4.29; H9 2.68 -0.71 4.77; H10 2.38 -2.29 4.03; N11 3.62 -0.66 2.21; C12 4.63 -1.41 2.98; H13 5.59 -1.35 2.45; H14 4.35 -2.48 3.03; H15 4.76 -1.01 3.99; Si16 4.39 0.58 1.03; I17 5.22 2.23 2.90; Si(s) 1.28 -0.27 0.02; Si(s) 3.45 -1.18 -0.71; Ni(s) 2.88 1.29 -0.51; Si(s) 4.88 2.59 -0.54; Si(s) 6.42 -0.05 -0.14"}, "run_times": ["a search for a fragment's poses with the learned potential PET-MAD (107 atoms): 1,200 s on 16 vCPUs (Intel Xeon).", "relaxations with a learned potential, and not DFT (107 atoms): 36 s on one shared H100.", "rev-vdW-DF2 relaxation of a slab, 6 runs (90 to 107 atoms): 40 to 694 s each on 16 vCPUs (AMD EPYC, Intel Xeon).", "rev-vdW-DF2 single point on a slab, with a search for lower electronic states, 4 runs (90 to 107 atoms): 27 to 303 s each on 16 vCPUs (AMD EPYC).", "r²SCAN+rVV10 single point on a slab, with a search for lower electronic states, 2 runs (90 to 107 atoms): 126 to 240 s each on 16 vCPUs (AMD EPYC, Intel Xeon).", "optB88-vdW single point on a slab, with a search for lower electronic states, 2 runs (90 to 107 atoms): 44 to 87 s each on 16 vCPUs (AMD EPYC, Intel Xeon).", "RPBE single point on a slab, with a search for lower electronic states, 2 runs (90 to 107 atoms): 29 to 54 s each on 16 vCPUs (AMD EPYC).", "rev-vdW-DF2 force constants of an adsorbate by finite differences in the DFT code, 3 runs (107 atoms): 457 to 765 s each on 16 vCPUs (AMD EPYC)."]}